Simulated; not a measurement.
{"formula": "Ba2Mg12Al5", "space_group": "R-3m", "property": "vacancy", "of": {"defect": "Al vacancy", "site": ["Al", "9d", 0.5, 0, 0.5], "charge": 0}, "method": {"name": "r²SCAN supercell, relaxed in a fixed cell", "program": "dft", "known_error": "In 25 pure metals the vacancy's energy was 0.3 eV from the measured one on average and up to 1.1 eV off; no alloy or metallic compound was checked, and of magnetic compounds only two oxides, whose O vacancies were 0.3 and 0.9 eV too high."}, "notes": ["It is in a supercell of 57 atoms that repeats every 10.3 Å.", "Its cell was run without spin, so no moment was looked for.", "In the compound the chemical potential of Al is at most its element's, and wherever it is lower, the vacancy costs less by as much.", "An element's sites are numbered in the order in which the structure lists them."], "values": {"formation_energy_with_its_atom_put_in_its_element_eV": 0.79, "the_same_with_no_atom_moved_eV": 0.88, "element_as": "fcc Al (space group Fm-3m)", "change_of_net_moment_muB": null}, "structure": {"cell": {"a": 10.287, "c": 14.918}, "sites": [["Ba", "6c", 0, 0, 0.327], ["Mg", "18f", 0.2904, 0, 0], ["Mg", "18h", 0.1634, 0.8366, 0.1788], ["Al", "6c", 0, 0, 0.0911], ["Al", "9d", 0.5, 0, 0.5]], "relaxed_in": "r²SCAN", "starting_structure": "a calculated one from the Alexandria database"}, "ground_state": {"method": "r²SCAN", "program": "dft", "energy_above_hull_meV_per_atom": 35, "magnetic_order": "none"}, "notes_on_the_results": {"notes": ["Of the sites that DFT relaxed, the cheapest is Al2. The energy with no atom moved is rough, since it adds the gain by relaxing as found on the relaxation's coarser k-points.", "Relaxing moves the nearest atoms: 8 Mg by 0.06 Å inwards on average; 2 Al by 0.09 Å outwards.", "The final run's finer k-points raised the vacancy's energy by 0.15 eV, which is included. A learned potential (PET-OMat) gave DFT its first guesses, and found no other low minimum by pushing the atoms around this vacancy. Also relaxed: Al1, 0.27 eV higher (its largest move is Al's 0.11 Å). That comparison is only on the relaxation's coarser k-points."]}, "run_times": {"this_property": ["The learned potential PET-OMat, relaxations of a supercell with a vacancy (56 atoms, 2 defect positions): 32 s on 16 vCPUs (Intel Xeon).", "r²SCAN relaxation in a fixed cell, 3 runs (18 k-points, 4 steps): from 21 s (57 atoms) to 30 s (56 atoms) on 16 vCPUs (AMD EPYC), summing to 73 s.", "r²SCAN single point, 4 runs: from 9 s (19 atoms, 432 k-points) to 83 s (56 atoms, 144 k-points) on 16 vCPUs (AMD EPYC), summing to 2.0 min.", "r²SCAN single point (19 atoms, 54 k-points): 11 s on 4 vCPUs (AMD EPYC).", "Together these used 60 vCPU-minutes.", "Its runs, timed or not, include those on the perfect crystal, but not any shared ones behind its element's energy."]}}